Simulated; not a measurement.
{"property": "capture of carriers at a defect's level", "host": "monoclinic HfO₂", "formula": "HfO2", "space_group": "P2_1/c", "defect": "Li on a site of Hf", "symbol": "Li_Hf", "level": "(0/-1)", "series": ["Capture at the levels of Li_Hf in monoclinic HfO₂", "Capture at the (0/-1) level of Li_Hf in monoclinic HfO₂, alone and with a neighbouring defect", "Capture at the (0/-1) level of defects on a site of Hf in monoclinic HfO₂", "Capture at the (0/-1) level of Li on a cation's site, in several hosts"], "method": "Every value is calculated by DFT, and not measured, in our plane-wave PAW DFT code. Each is under its method's name: the screened hybrid HSE06; DD-r²SCAN, which is r²SCAN with a share of 1/ε∞ = 0.22 of unscreened exact exchange; the middle-range hybrid HISS; or plain r²SCAN, whose gap is too narrow. The cell has 144 sites, on r²SCAN's lattice, with one mean-value k-point and smooth cutoffs centred on 510 eV (HSE06 and HISS) and 540 eV (DD-r²SCAN and r²SCAN). Each charge's start came from a search of many sites, shapes and spins in r²SCAN and HSE06. HSE06 relaxed those starts. To find two states that a downhill path joins, one charge's structure is then given the other charge and relaxed. Each method relaxed both states at those spins, and followed each along the line through the minima, with closed shells kept unpolarised. Lower electronic states were searched for at both minima's structures, and not at the other points. The points take a looser SCF tolerance than the default, which moved a test's energy by under 0.2 meV. Where the carrier leaves its orbital on the defect, the difference of the two curves is extended as a straight line. Levels have Kumagai and Oba's correction (Phys. Rev. B 89, 195205), and count from that method's own band edges. The ions beyond the cell are added, as a second vibration that a point charge displaces, to the relaxation energies, Huang–Rhys factors, light, barriers and cross-sections. Cross-sections follow Alkauskas, Yan and Van de Walle (Phys. Rev. B 90, 075202), on each method's anharmonic curves. All take HSE06's electron–phonon coupling with the bands within 26 meV of the edge, uncorrected for the cell's charge, and a point charge's Sommerfeld factor at HSE06's harmonic mean mass. That analysis is by our own code. There is no spin–orbit coupling, dispersion term, vibrational entropy or narrowing of the gap by vibrations.", "lab_check": {"result": "This kind missed most of the marks that were set before it was compared with measurements. Only its levels passed. The figures are HSE06's, mostly for Si, Ge and GaN, and no gate oxide or silicon nitride was checked.", "levels": "Passed in HSE06 and DD-r²SCAN, and missed in the other two. 55 of 57 were found, and missed by 0.13 eV on average (10% of the gap), and by up to 0.67. DD-r²SCAN's missed by 0.13, HISS's by 0.18 and r²SCAN's by 0.28. Differences within a host missed by 0.14 eV, which is 90% of their mean size, though those over 0.2 eV had the right sign in 93% of pairs. The only three in oxides (Ga₂O₃ and ZnO) were all about 0.4 eV too shallow (34 to 71% of their depth). HSE06's gaps of GaN and AlN are 8% too narrow, and the other hybrids' 5 to 16% too wide. Oxides' gaps may be further off.", "relaxation_energies": "Missed. 20 were too large by 0.17 eV on average (53% of the measured mean), as an offset and not a factor, and the other hybrids' were larger still. In GaN about 0.07 eV of that comes from how the measured ones are defined. Changes within a host were good to 28%, and those over 0.1 eV had the right sign in 96% of pairs. Ten phonon energies were 37% too low, largely as they leave out the ions beyond the cell.", "light": "Missed. All 16 energies were too low, by 0.45 eV on average (17%; DD-r²SCAN's missed by 12% and HISS's by 11%) and by up to 1.3 in ZnO, though changes over 0.2 eV within a host all had the right sign. Ten widths in GaN were within 11% on average, but their order was unreliable.", "cross_sections": "Missed badly. 30 of 44 got a value. The 16 that release under three times their relaxation energy were off by a median factor of 10, and by up to 10⁵. The other 14 were off by a median factor of about 6,000, and by up to 10¹⁰ or more, nearly all too low, as were all 7 at attractive centres.", "barriers": "Missed. The cross-sections' own had a value for only 11, which missed by 0.02 eV on average, or as much as their size. Of the 16 classical barriers on the curves, 8 were under 0.1 eV, and the rest were 0.12 to 2.3 eV. So a high barrier or a small cross-section here doesn't show that the real capture is slow."}, "known_error": "A random sample, of 69 levels of 25 defects, was repeated in HSE06 in a cell about twice as large, at one k-point. In gaps over 2 eV the levels moved by 0.3% of the gap on average, the relaxation energies by 1.5% of their mean and the barriers by 5% of theirs. In narrower gaps those were 1.3%, 7% and 27%, the last mostly in a few cases. Cross-sections typically moved under twofold, but at worst by over 10⁵ (in Ge). By the later, fuller set of those repeats, about one in nine distances between the minima, and one in seven Huang–Rhys factors, moved by 10% or more. Searching 26 crossings in all coordinates changed their barriers by about 20% of their mean, and lowered 5 by over 0.1 eV. In a small cell, VASP's HSE06 repeated 172 sums of the two relaxation energies to 0.3% of their mean in the wider gaps, and to 0.5% in the narrower. In one more it ended in another electronic state, and was 55% higher. A barrier that rests on an extended curve is rough. Searching 47 defects again, with three times the random moves, found a state that was over 0.1 eV lower at 5 of their 154 stable charges (3%), all in oxides.", "definitions": "Q is the mass-weighted distance along the straight line from the higher charge's minimum (x = 0) to the lower's (x = 1). A charge's relaxation energy is its energy at the other's structure above its own minimum. Its phonon energy is from the cell's curvature along Q about that minimum, and its Huang–Rhys factor counts the phonons in its relaxation. A barrier on the curves is the least classical energy at which the two states meet, with the carrier at its band's edge. Tunnelling or a crossing off the line can make a real activation energy far lower, and a repulsive centre's field adds to it. Marcus's is (released − λ)²/4λ, for the mean relaxation energy λ, where the two are within twofold. A capture is inverted if it releases more than the final charge's relaxation energy. Light's energies are vertical ones, between the level and that band's edge. They're given where they lie in the gap and both charges keep the carrier on the defect, and don't show that it glows. A width is at half height, for a Gaussian. It takes one vibration along the line for all those in the cell, and so is narrower than they would give wherever soft and stiff ones both take part. A cross-section is for direct capture by many phonons alone, into one final structure, and is the coefficient over √(3kT/m), with the density-of-states mass. It leaves out capture through excited or hydrogen-like states, other vibrations, Auger capture and light, so a real one can be far larger. The carrier is taken to be in its band, though many oxides trap holes by themselves. A host's atom between the sites, with an empty site beside it, has sometimes just swung aside by about 1 Å, with its bonds whole. A small v is a vacancy.", "notes_with_values_in_HSE06_unless_they_name_another_method": ["In this host HSE06 traps a hole with no defect, about 0.11 eV from its band's edge. So a defect binds one only by as much as its level is deeper than that."], "band_gap_eV": {"HSE06": 5.72, "DD-r²SCAN": 6.58, "HISS": 6.58, "r²SCAN": 4.59}, "level_above_valence_band_eV": {"HSE06": 1.5, "DD-r²SCAN": 1.9, "HISS": 1.98, "r²SCAN": 0.75}, "distance_between_the_minima_u½Å": {"HSE06": 3.61, "DD-r²SCAN": 3.62, "HISS": 3.63, "r²SCAN": 3.32}, "longest_move_of_an_atom_Å": {"HSE06": 0.27, "DD-r²SCAN": 0.28, "HISS": 0.28, "r²SCAN": 0.26}, "part_of_each_relaxation_energy_from_ions_beyond_the_cell_eV": 0.28, "states": [{"charge": 0, "net_spin_μB": 1, "structure_in_HSE06": "One O lies between the sites, with 1 O at 1.30 Å and 1 Hf at 2.35 Å. One Li lies 0.62 Å from a 7-fold site of Hf, with 4 O at 1.88 to 2.45 Å. A 3-fold site of O is empty, 1.01 Å from the O and 2.51 Å from the Li. Those two atoms are 2.45 Å apart.", "relaxation_is_a_rough_one_from_an_extended_curve_in": "HSE06 and r²SCAN", "relaxation_energy_eV": {"HSE06": 1.45, "DD-r²SCAN": 1.48, "HISS": 1.68, "r²SCAN": 1.08}, "phonon_energy_meV": {"HSE06": 29, "DD-r²SCAN": 30, "HISS": 31, "r²SCAN": 26}, "Huang_Rhys_factor": {"HSE06": 43.0, "DD-r²SCAN": 43.0, "HISS": 48.0, "r²SCAN": 34.0}}, {"charge": -1, "net_spin_μB": 0, "structure_in_HSE06": "One Li lies 0.38 Å from a 7-fold site of Hf, with 5 O at 1.92 to 2.30 Å. Of the host's other atoms, these have drawn together: O–O from 2.79 to 1.45 Å. Of the host's other atoms, these have drawn apart: Hf–O from 2.14 to 2.99 Å.", "relaxation_energy_eV": {"HSE06": 1.61, "DD-r²SCAN": 1.67, "HISS": 1.75, "r²SCAN": 1.37}, "phonon_energy_meV": {"HSE06": 30, "DD-r²SCAN": 30, "HISS": 31, "r²SCAN": 29}, "Huang_Rhys_factor": {"HSE06": 48.0, "DD-r²SCAN": 50.0, "HISS": 51.0, "r²SCAN": 41.0}}], "electron_capture": {"reaction": "Li_Hf(0) + e⁻ → Li_Hf(-1)", "centre": "neutral", "energy_released_eV": {"HSE06": 4.22, "DD-r²SCAN": 4.68, "HISS": 4.59, "r²SCAN": 3.84}, "Marcus's_barrier_eV": {"HSE06": 1.18, "DD-r²SCAN": 1.53, "HISS": 1.21, "r²SCAN": 1.39}, "emitted_light_eV": {"HSE06": 2.61, "DD-r²SCAN": 3.0, "HISS": 2.84, "r²SCAN": 2.47}, "its_width_at_0_K_eV": {"HSE06": 0.58, "DD-r²SCAN": 0.59, "HISS": 0.61, "r²SCAN": 0.56}, "absorbed_light_that_frees_the_carrier_eV": {"DD-r²SCAN": 6.15, "HISS": 6.27}, "direct_multiphonon_cross_section_at_300_K_cm²": {"HSE06": "under 1e-24", "DD-r²SCAN": "under 1e-24", "HISS": "under 1e-24", "r²SCAN": "under 1e-24"}, "in_HSE06": {"coupling_eV_per_u½Å": 0.0087, "coupling_taken_at": "Li_Hf(0)", "Sommerfeld_factor_at_300_K": 1.0}}, "hole_capture": {"reaction": "Li_Hf(-1) + h⁺ → Li_Hf(0)", "centre": "attractive", "energy_released_eV": {"HSE06": 1.5, "DD-r²SCAN": 1.9, "HISS": 1.98, "r²SCAN": 0.75}, "barrier_rests_on_an_extended_curve_in": "HSE06, DD-r²SCAN, HISS and r²SCAN", "barrier_on_the_curves_eV": {"HSE06": 0.0, "DD-r²SCAN": 0.05, "HISS": 0.02, "r²SCAN": 0.03}, "Marcus's_barrier_eV": {"HSE06": 0.0, "DD-r²SCAN": 0.02, "HISS": 0.01, "r²SCAN": 0.05}, "emitted_light_eV": {"DD-r²SCAN": 0.43, "HISS": 0.31}, "absorbed_light_that_frees_the_carrier_eV": {"HSE06": 3.11, "DD-r²SCAN": 3.58, "HISS": 3.73, "r²SCAN": 2.12}, "doubts_on_the_cross_section": "A value over 1.4e-14 cm² passes what s-wave scattering allows at 300 K, so it only shows that the capture is very fast.", "direct_multiphonon_cross_section_at_300_K_cm²": {"HSE06": 1.3e-12, "DD-r²SCAN": 4e-13, "HISS": 8.3e-13, "r²SCAN": 4.1e-13}, "its_range_among_the_hybrids_in_decades": 0.5, "in_HSE06": {"coupling_eV_per_u½Å": 0.044, "coupling_taken_at": "Li_Hf(0)", "Sommerfeld_factor_at_300_K": 15.0, "coefficient_at_300_K_cm³_per_s": 8.7e-06, "cross_section_cm²": {"150 K": 3e-12, "450 K": 7.7e-13}, "its_activation_energy_near_300_K_eV": -0.03}}, "agreement_between_methods": {"the_level_lies": {"in the gap's lower half": "HSE06, DD-r²SCAN, HISS and r²SCAN"}, "the_lower_barrier_on_the_curves_is": {"the hole's": "HSE06, DD-r²SCAN, HISS and r²SCAN"}, "the_electron's_capture_is": {"inverted": "HSE06, DD-r²SCAN, HISS and r²SCAN"}, "the_hole's_capture_is": {"inverted": "HSE06, DD-r²SCAN and HISS", "not inverted": "r²SCAN"}, "range_of_λ_among_the_hybrids_as_percent_of_its_mean": 11}, "atoms_in_HSE06": {"orbital_that_takes_the_carrier": "By Löwdin's projections at x = 0.5 and one k-point, which can make like atoms differ, it has 42% on O1 (mostly p) and 35% on O2 (mostly p), and 2% on the half of the atoms that is furthest from the defect.", "bonds_and_near_distances_that_change_most_Å_from_0_to_-1": ["O1–Li1 2.451 → 2.095", "O5–Li1 1.988 → 2.199", "Hf1–O1 2.351 → 2.155", "Li1–O2 2.486 → 2.302", "Hf2–O1 3.151 → 2.986", "O1–O2 1.305 → 1.453"], "columns": "atom | place at x = 0, in Å from the defect's middle | move to x = 1, in Å | moments at x = 0 and 1, in μB | Bader charges likewise", "nearest_atoms": ["Li1 | -0.72 1.45 0.12 | 0.07 -0.25 -0.03 | 0.01 0.00 | 0.91 0.91", "O1 | 0.29 -0.76 0.44 | 0.10 0.14 -0.21 | 0.47 0.00 | -0.39 -0.74", "O2 | 0.27 -0.25 1.64 | 0.02 0.02 -0.01 | 0.40 0.00 | -0.47 -0.78", "O4 | 1.06 1.93 0.50 | -0.03 0.08 0.00 | 0.01 0.00 | -1.36 -1.34", "Hf1 | 2.29 -1.80 -0.23 | -0.12 0.04 0.05 | 0.01 0.00 | 2.75 2.76", "Hf2 | -0.41 -1.38 -2.57 | 0.00 0.02 0.03 | 0.00 0.00 | 2.74 2.74", "O6 | 1.35 -2.31 -2.02 | -0.02 0.00 0.00 | 0.00 0.00 | -1.38 -1.38", "O7 | -1.81 -0.30 -1.55 | -0.06 -0.01 -0.03 | 0.01 0.00 | -1.38 -1.38", "O8 | 1.00 -3.26 0.44 | 0.00 -0.07 0.00 | 0.04 0.00 | -1.34 -1.36", "O9 | 2.88 -0.29 1.12 | 0.03 0.01 0.02 | 0.00 0.00 | -1.40 -1.40", "O10 | 0.83 0.16 -3.11 | 0.00 0.01 0.00 | 0.00 0.00 | -1.37 -1.37", "O11 | -2.39 -0.38 1.30 | -0.01 0.01 -0.04 | 0.00 0.00 | -1.38 -1.38", "O12 | 0.49 -2.44 3.05 | 0.01 -0.06 0.03 | 0.02 0.00 | -1.35 -1.36"]}, "curves_in_HSE06": {"columns": "x | Q in u½Å | the cell's energy in eV above its own minimum, of Li_Hf(0) | of Li_Hf(-1). Brackets mark a point that the curve leaves out, as one charge's electrons are changing their state there or before it, and a dash one that wasn't obtained.", "points": ["-1.37 | -4.95 | 2.591 | 6.913", "-1.01 | -3.63 | 1.398 | 5.084", "-0.66 | -2.39 | 0.603 | 3.565", "-0.33 | -1.19 | 0.148 | 2.319", "0.00 | 0.00 | 0.000 | 1.329", "0.25 | 0.90 | 0.082 | 0.754", "0.50 | 1.81 | 0.316 | 0.337", "0.75 | 2.71 | 0.675 | 0.085", "1.00 | 3.61 | (1.084) | 0.000", "1.32 | 4.77 | (1.452) | 0.142", "1.66 | 6.00 | – | 0.602", "2.01 | 7.25 | – | 1.400", "2.37 | 8.56 | – | 2.593"]}, "host_crystal": {"primitive_cell_Å": ["5.1136 0.0000 -0.0068", "0.0000 5.1816 0.0000", "-0.8647 0.0000 5.2237"], "supercell_matrix": [[-1, 2, -1], [1, 2, 1], [2, -1, -1]], "nearest_image_Å": 12.4, "means_over_directions_in_r²SCAN": {"optical_permittivity": 4.55, "static_permittivity": 17.6, "mean_longitudinal_optical_phonon_meV": 83}, "masses_of_one_band_and_valley_in_HSE06": {"electron": {"density_of_states": 1.6, "harmonic_mean": 1.3}, "hole": {"density_of_states": 3.1, "harmonic_mean": 2.7}}}, "run_times": ["HSE06 relaxation and search for lower electronic states in our DFT code, 3 runs (144 atoms): 31 to 35 s each on one H200.", "HSE06 in our DFT code: both charges' relaxations, the points of both curves, and the searches for lower electronic states (144 atoms): 213 s on one H200.", "HSE06 relaxation of the perfect supercell, and band edges in the primitive cell, in our DFT code (144 atoms): 19 s on one H200.", "HSE06 electron–phonon couplings with the band edges in our DFT code (144 atoms): 154 s on one H200.", "DD-r²SCAN in our DFT code: both charges' relaxations, the points of both curves, and the searches for lower electronic states (144 atoms): 339 s on one H200.", "DD-r²SCAN relaxation of the perfect supercell, and band edges in the primitive cell, in our DFT code (144 atoms): 17 s on one H200.", "HISS in our DFT code: both charges' relaxations, the points of both curves, and the searches for lower electronic states (144 atoms): 291 s on one H200.", "HISS relaxation of the perfect supercell, and band edges in the primitive cell, in our DFT code (144 atoms): 49 s on one H200.", "r²SCAN in our DFT code: both charges' relaxations, the points of both curves, and the searches for lower electronic states (144 atoms): 961 s on 32 vCPUs (AMD EPYC).", "r²SCAN relaxation of the perfect supercell, and band edges in the primitive cell, in our DFT code (144 atoms): 20 s on 32 vCPUs (AMD EPYC)."]}